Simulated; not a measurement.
{"formula": "BaGaNbO5", "space_group": "C2/c", "property": "Bader charges", "method": {"name": "r²SCAN, with Bader's analysis of the density", "program": "our DFT code", "known_error": "In our tests on over 100 crystals, our DFT code's and VASP's mean charges of an element differed by 0.01 e in the median, and by about 0.3 e at most, in perchlorates, where our DFT code's match a calculation with all the electrons."}, "notes": ["Sites are numbered by element in the order of the structure's list, and are given only where an element's atoms differ by 0.05 e or more.", "A Bader charge is not an oxidation state: in a salt it's usually smaller, and in an alloy it also counts how the atoms share the space.", "Our own script averages the atoms' charges, and gives any maximum of the density on a bond between two like atoms of a non-metal or metalloid to those atoms.", "The remaining notes are on the crystal's structure and ground state.", "In a wide-gap oxide of Ti, V, Nb, Ta, Mo or W, the gap in r²SCAN is typically 0 to 15% below the measured edge of absorption, by our tests."], "structure": {"cell": {"a": 7.077, "b": 9.462, "c": 7.559, "beta": 113.8}, "sites": [["Ba", "4e", 0, 0.3314, 0.25], ["Ga", "4e", 0, 0.6895, 0.25], ["Nb", "4a", 0, 0, 0], ["O", "4e", 0, 0.0541, 0.25], ["O", "8f", 0.089, 0.1971, 0.5991], ["O", "8f", 0.2073, 0.4323, 0.9064]], "relaxed_in": "r²SCAN", "starting_structure": "a calculated one from the Alexandria database"}, "values": {"mean_charges_e": {"Ba": 1.62, "Ga": 1.93, "Nb": 2.91, "O": -1.29}, "charges_of_unlike_sites_e": {"O1": -1.24, "O2": -1.31, "O3": -1.3}, "mean_basin_volumes_Å3": {"Ba": 23.4, "Ga": 9.2, "Nb": 8.9, "O": 14.9}}, "ground_state": {"method": "r²SCAN", "program": "our DFT code", "energy_above_hull_meV_per_atom": 33, "magnetic_order": "none"}, "run_times": {"this_property": ["Our DFT code, r²SCAN single point with Bader charges (16 atoms, 180 k-points): 10 s on 16 vCPUs (AMD EPYC)."]}}